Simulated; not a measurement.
{"property": "how strain changes a hop's barrier", "host": "bcc Ta", "formula": "Ta", "defect": "an interstitial N", "symbol": "N_i", "method": "Plane-wave PAW DFT, in a supercell of 128 sites with 4×4×4 k-points, Methfessel–Paxton smearing of 0.2 eV and the defect's own symmetry, at 0 K and without vibrations, dispersion or spin–orbit coupling. The starts are the lowest form and the highest saddle of the lowest path for long-range travel that a search with elastic bands had found in r²SCAN, without strain and with an older build. PBEsol relaxed the atoms to 0.005 eV/Å without strain, and to 0.01 at each strain of the series. The saddle, to twice those forces, came from a minimum-mode search on 2×2×2 k-points that tested its curvature and order once but not its ends, and was mostly followed by relaxations across that mode and our own Newton steps along it. r²SCAN and RPBE each moved the atoms again, without strain. Each method has its own lattice and elastic constants, and its cutoff's middle is 510 eV in PBEsol, 570 eV in r²SCAN and 510 eV in RPBE. Each relaxed cell was searched for lower electronic states of that symmetry. A strained one starts from the unstrained structure and magnetic order, so another form may come lower under strain. Dipoles come from the stress less the perfect supercell's, averaged over the defect's own symmetry.", "known_error": "This kind missed its check against measurements. The main methods missed five measured migration volumes, all small and four of them in metals, by 93% of their mean size on average, and one in its sign. PBEsol came within 15% on average of ten activation volumes of diffusion in Cu, Ag, Au and Al, but those are mostly the vacancy's formation. Five interstitials' anisotropies at rest in bcc metals came within 4% on average, though four were measured only as one range. No compound or saddle's anisotropy was checked. The k-mesh suits the barrier and the migration volume, in which its error mostly cancels, but is coarse for each state's own relaxation volume and dipole. ", "definitions": "Strain and stress are positive in tension. The conventional cell's a lies along x and its b in the plane of x and y, and tensors are listed as xx, yy, zz, yz, xz and xy. The elastic dipole is minus the formation energy's slope in the strain, with the atoms' chemical potentials fixed. The relaxation volume is that energy's slope in the pressure, where 1 Å³ is 6.24 meV/GPa. It's the crystal's change of volume at a fixed number of sites. An atom's listed neighbours are only its nearest, and may leave out bonds that are over about a tenth longer. The barrier is the saddle's energy over the lowest form's, which needn't lie beside it, and leaves out the defect's formation. The migration dipole is the saddle's less the mean over the lowest form's orientations, and a positive migration volume means that pressure raises the barrier. Under biaxial strain the crystal is a film on the named plane with a free face, and under uniaxial stress a bar along the named direction with free sides, both by linear elasticity. Slopes are for the printed orientation under each equivalent plane or direction. The series takes at each sign the one that lowers the energy most, as if the defect could turn, and does so for the form and the saddle separately, so it gives the easiest copy of this hop, which needn't be enough for long-range travel. The barrier's slopes hold only while a strain splits the lowest form's orientations by less than kT.", "notes": [], "host_crystal": {"space_group": "Im-3m", "a_b_c_Å": {"PBEsol": [3.281, 3.281, 3.281], "r²SCAN": [3.304, 3.304, 3.304], "RPBE": [3.339, 3.339, 3.339]}, "volume_per_atom_Å3": {"PBEsol": 17.65, "r²SCAN": 18.04, "RPBE": 18.61}, "bulk_modulus_GPa": {"PBEsol": 206, "r²SCAN": 201, "RPBE": 186}, "elastic_constants_in_PBEsol_GPa": {"C11": 286, "C12": 166, "C44": 77}}, "lowest_form": {"structure_in_PBEsol": {"point_group_within_0.04_Å": "4/mmm", "in_words": "One N lies between the sites, with 2 Ta at 2.01 Å and 4 Ta at 2.21 Å. The host's other largest moves are Ta by 0.38 Å and Ta by 0.38 Å.", "nearest_atoms_Å": ["N 0.00 0.00 0.00", "Ta 0.00 2.01 0.00", "Ta 0.00 -2.01 0.00", "Ta 1.56 0.00 1.56", "Ta -1.56 0.00 1.56", "Ta -1.56 0.00 -1.56", "Ta 1.56 0.00 -1.56"]}, "Bader_charges_and_volumes_in_PBEsol": "N -1.75 e and 9.2 Å³", "elastic_dipole_eV": {"PBEsol": [5.4, 14.4, 5.4, 0.0, 0.0, 0.0], "r²SCAN": [5.3, 13.5, 5.3, 0.0, 0.0, 0.0], "RPBE": [4.8, 12.8, 4.8, 0.0, 0.0, 0.0]}, "relaxation_volume_Å3": {"PBEsol": 6.5, "r²SCAN": 6.4, "RPBE": 6.5}}, "saddle": {"structure_in_PBEsol": {"point_group_within_0.04_Å": "-42m", "in_words": "One N lies between the sites, with 4 Ta at 2.01 Å.", "nearest_atoms_Å": ["N 0.00 0.00 0.00", "Ta -1.81 0.00 -0.87", "Ta 0.00 1.81 0.87", "Ta 0.00 -1.81 0.87", "Ta 1.81 0.00 -0.87"]}, "Bader_charges_and_volumes_in_PBEsol": "N -1.61 e and 9.8 Å³", "elastic_dipole_eV": {"PBEsol": [13.0, 13.0, 8.4, 0.0, 0.0, 0.0], "r²SCAN": [12.7, 12.7, 8.5, 0.0, 0.0, 0.0], "RPBE": [12.0, 12.0, 8.4, 0.0, 0.0, 0.0]}, "relaxation_volume_Å3": {"PBEsol": 8.9, "r²SCAN": 9.0, "RPBE": 9.3}}, "hop": {"largest_moves_between_its_ends": "N by (0.0, 0.0, -1.6) Å", "barrier_eV": {"PBEsol": 1.55, "r²SCAN": 1.56, "RPBE": 1.39}, "migration_dipole_eV": {"PBEsol": [4.6, 4.6, 0.0, 0.0, 0.0, 0.0], "r²SCAN": [4.7, 4.7, 0.4, 0.0, 0.0, 0.0], "RPBE": [4.5, 4.5, 0.9, 0.0, 0.0, 0.0]}, "migration_volume_Å3": {"PBEsol": 2.4, "r²SCAN": 2.6, "RPBE": 2.9}, "slopes_of_the_barrier": {"meV_per_%_of_biaxial_strain": {"(1 1 0), (1 -1 0)": {"PBEsol": 2, "r²SCAN": -2, "RPBE": -9}, "(1 0 -1), (1 0 1), (0 1 -1), (0 1 1)": {"PBEsol": -45, "r²SCAN": -46, "RPBE": -45}}, "meV_per_%_of_strain_under_uniaxial_stress": {"[1 0 0], [0 1 0]": {"PBEsol": -29, "r²SCAN": -28, "RPBE": -25}, "[0 0 1]": {"PBEsol": 34, "r²SCAN": 31, "RPBE": 25}}}, "classical_rates_with_an_assumed_prefactor_of_1e13_per_s": {"at_400_°C": {"log10_of_hops_per_s": {"PBEsol": 1.4, "r²SCAN": 1.3, "RPBE": 2.6}, "factor_at_1_GPa_of_pressure": {"PBEsol": 0.77, "r²SCAN": 0.76, "RPBE": 0.74}, "range_of_the_methods_in_decades": 1.2}}}, "agreement_of_the_methods": "Each of the defect's volumes and slopes has 3 methods. Of the 7 that aren't close to zero, they differ on the sign of 1 (the biaxial slope for the barrier on (1 1 0)), and their range is a median 15% of the largest size.", "series_in_PBEsol": {"hydrostatic_pressure": {"volume_change_%": [-1.5, 0.0, 1.5], "pressure_GPa": [3.18, 0.0, -2.99], "lowest_form": {"mean_distance_from_N_to_its_6_nearest_Ta_Å": [2.138, 2.146, 2.153]}, "saddle": {"mean_distance_from_N_to_its_4_nearest_Ta_Å": [2.0, 2.006, 2.011]}, "barrier_eV": [1.594, 1.549, 1.502]}, "biaxial_strain_on_(1 1 0)_unless_another_is_named": {"strain_%": [-2.0, -1.0, 0.0, 1.0, 2.0], "stress_GPa": [-6.45, -3.11, 0.0, 2.81, 5.25], "volume_change_per_unit_strain": 0.96, "lowest_form": {"plane": ["(1 1 0)", "(1 1 0)", null, "(1 0 -1)", "(1 0 -1)"], "mean_distance_from_N_to_its_6_nearest_Ta_Å": [2.134, 2.14, 2.146, 2.149, 2.153]}, "saddle": {"plane": ["(1 1 0)", "(1 1 0)", null, "(1 0 -1)", "(1 0 -1)"], "mean_distance_from_N_to_its_4_nearest_Ta_Å": [2.009, 2.007, 2.006, 2.012, 2.019]}, "barrier_eV": [1.604, 1.578, 1.549, 1.558, 1.552]}, "uniaxial_stress_along_[1 0 0]_unless_another_is_named": {"strain_%": [-1.0, 0.0, 1.0], "stress_GPa": [-1.66, 0.0, 1.61], "volume_change_per_unit_strain": 0.26, "lowest_form": {"direction": ["[1 0 0]", null, "[0 1 0]"], "mean_distance_from_N_to_its_6_nearest_Ta_Å": [2.144, 2.146, 2.146]}, "saddle": {"direction": ["[0 0 1]", null, "[1 0 0]"], "mean_distance_from_N_to_its_4_nearest_Ta_Å": [2.011, 2.006, 2.01]}, "barrier_eV": [1.553, 1.549, 1.603]}}, "run_times": ["PBEsol relaxation and search for lower states of the perfect supercell, in the DFT code (128 atoms): 271 s on 32 vCPUs (AMD EPYC).", "PBEsol relaxation and search for lower states, in the DFT code (129 atoms): 2,924 s on 32 vCPUs (Intel Xeon).", "PBEsol relaxations and searches for lower states under strain of the perfect supercell, in the DFT code, 6 runs (128 atoms): 376 to 1,703 s each on 32 vCPUs (AMD EPYC).", "PBEsol relaxations and searches for lower states under strain, in the DFT code, 3 runs (129 atoms): 1,110 to 5,587 s each on 32 vCPUs (AMD EPYC, Intel Xeon).", "PBEsol saddle search, in the DFT code (129 atoms): 1,530 s on 32 vCPUs (AMD EPYC).", "PBEsol saddle search and search for lower states, in the DFT code (129 atoms): 851 s on 32 vCPUs (AMD EPYC).", "PBEsol saddle searches and searches for lower states under strain, in the DFT code, 3 runs (129 atoms): 1,343 to 5,695 s each on 32 vCPUs (AMD EPYC, AMD EPYC 9755, Intel Xeon).", "PBEsol saddle searches and searches for lower states under strain, in the DFT code, in which at least one calculation stopped for want of memory (129 atoms): 814 s on 32 vCPUs (Intel Xeon).", "r²SCAN relaxation and search for lower states of the perfect supercell, in the DFT code (128 atoms): 339 s on 32 vCPUs (AMD EPYC).", "r²SCAN relaxation and search for lower states, in the DFT code (129 atoms): 1,837 s on 32 vCPUs (Intel Xeon).", "r²SCAN saddle search and search for lower states, in the DFT code (129 atoms): 1,042 s on 32 vCPUs (AMD EPYC).", "RPBE relaxation and search for lower states of the perfect supercell, in the DFT code (128 atoms): 227 s on 32 vCPUs (AMD EPYC).", "RPBE relaxation and search for lower states, in the DFT code (129 atoms): 691 s on 32 vCPUs (AMD EPYC).", "RPBE saddle search and search for lower states, in the DFT code (129 atoms): 988 s on 32 vCPUs (Intel Xeon)."]}